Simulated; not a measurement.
{"formula": "Mn2FeSnO6", "space_group": "P1", "property": "magnetic ground state among collinear orders", "method": {"name": "r²SCAN+U (U = 1.7 eV on Mn and 2.5 eV on Fe)", "program": "dft", "known_error": "On oxides and halides with a U in our tests, it told rightly whether a magnet has a net moment or is an antiferromagnet in 158 of 184, missed measured ordered moments by 0.3 μB on average, and gave an order to 10 of 11 that really have none. Its competing phases and elements may have used any of our builds. Put on one zero, their energies agreed within 0.13 meV per atom in nine of ten, but about one magnetic run in fifty ended in another state."}, "notes": ["The moments are spins alone, and a site's is that within a sphere whose radius is about 0.4 of its atom's shortest bond.", "A label such as Mn1 counts that element's sites, in the structure's order.", "The values with spin–orbit coupling rest on a further run, with no atom moved and the spins started along c. All the others leave it out.", "In our tests on oxides, the gap in r²SCAN with a U missed measured ones by 0.5 eV on average, and was about as often too wide as too narrow."], "caution": "Some of these results are doubtful; see the notes after them.", "values": {"magnetic_order": "ferrimagnetic", "kind_of_order_is_decided_in_this_method": true, "net_moment_μB_per_formula_unit": 4.0, "magnetisation_T": 0.42, "site_moments_μB": {"Mn1": 4.05, "Mn2": 3.47, "Fe": -3.89, "O1": -0.12, "O2": -0.04, "O3": -0.07, "O5": -0.06, "O6": -0.11}, "with_spin_orbit": {"sizes_of_spin_moments_μB": {"Mn": {"from": 3.47, "to": 4.05}, "Fe": 3.89}, "net_spin_moment_μB_per_formula_unit": 4.0}, "without_it_on_the_same_k_points": {"sizes_of_spin_moments_μB": {"Mn": {"from": 3.47, "to": 4.05}, "Fe": 3.89}, "net_spin_moment_μB_per_formula_unit": 4.0}, "list_of_orders": [{"order": "the ground state's order (spins opposed in all of the Fe–Mn1 pairs at 3.01 Å, all of the Fe–Mn2 pairs at 3.03 Å, all at 3.05 Å, all at 3.12 Å, none of the Mn1–Mn2 pairs at 3.86 Å and none at 3.98 Å)", "energy_meV_per_magnetic_atom": -65}, {"order": "spins opposed in all of the Fe–Mn1 pairs at 3.01 Å, none of the Fe–Mn2 pairs at 3.03 Å, none at 3.05 Å, none at 3.12 Å, all of the Mn1–Mn2 pairs at 3.86 Å and all at 3.98 Å", "energy_meV_per_magnetic_atom": -53}, {"order": "spins opposed in all of the Fe–Mn1 pairs at 3.01 Å, none of the Fe–Mn2 pairs at 3.03 Å, all at 3.05 Å, all at 3.12 Å, none of the Mn1–Mn2 pairs at 3.86 Å and all at 3.98 Å", "energy_meV_per_magnetic_atom": -48}, {"order": "parallel spins", "energy_meV_per_magnetic_atom": 0}]}, "structure": {"cell": {"a": 5.2, "b": 5.17, "c": 5.504, "alpha": 89.78, "beta": 117.76, "gamma": 118.32}, "sites": [["Mn", "1a", 0, 0, 0], ["Mn", "1a", -0.017, 0.4958, 0.4709], ["Fe", "1a", 0.5619, 0.7878, 0.3562], ["Sn", "1a", 0.569, 0.2875, 0.8526], ["O", "1a", 0.0875, 0.41, 0.1849], ["O", "1a", 0.0888, 0.2127, 0.6635], ["O", "1a", 0.4743, 0.0664, 0.1502], ["O", "1a", 0.4886, 0.9038, 0.6608], ["O", "1a", 0.7816, 0.5822, 0.6595], ["O", "1a", 0.7654, 0.6746, 0.1784]], "relaxed_in": "r²SCAN+U (U = 1.7 eV on Mn and 2.5 eV on Fe)", "starting_structure": "a calculated one from the Alexandria database"}, "ground_state": {"method": "r²SCAN+U", "program": "dft", "energy_above_hull_meV_per_atom": 73}, "notes_on_the_results": {"notes": ["By their coarse meshes of k-points, the list's energies can be several meV off.", "Spins are opposed in all of the Fe–Mn1 pairs at 3.01 Å and in all of the Fe–Mn2 pairs at 3.03 Å.", "This is the lowest state found from 40 collinear starts. The list's distances and energies, per Mn or Fe atom, are from rougher runs with fewer k-points, on one structure close to the final one. With the two compared states relaxed and with the full k-points, this state lies 59 meV per Mn or Fe atom below parallel spins. The list leaves out further states, from −43 up.", "The electrons with a U may settle in several states, and this is the lowest that a search found in this cell."]}}